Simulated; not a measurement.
{"formula": "CaPdGa3", "space_group": "Cmcm", "property": "optical response and colour of a metal", "method": {"name": "r²SCAN", "program": "dft", "known_error": "In our tests on 21 metals, its reflectance near 633 nm missed the measured one by 4 percentage points in the median, but by 19 to 28 in copper, TiN and AuAl₂, and in an earlier test by 38 in VN."}, "notes": ["The spectrum is that of independent particles, without local fields or spin–orbit coupling. The free electrons' damping isn't calculated, but taken as 0.1 eV. The transitions between bands are smeared by 0.1 eV, and their lifetimes, which would smooth peaks and dips, are left out.", "A reflectance is a flat surface's at normal incidence, and the colour is that of its mirror reflection in daylight. They and ε are means over polarisations. The film is free-standing and has that mean ε, and the sunlight is AM1.5G. The sphere is far smaller than the wavelength, and a value for a range is a mean over photon energy.", "The lowest plasmon is taken as the first energy at which ε₁ rises through zero with an ε₂ under 2, or under 5 if that zero is sharp. The strongest peak of energy loss can lie far higher. Over 8 eV ε₁ often grazes zero, so the plasmon can be many eV wide, and another zero could have counted. Its energy hasn't been tested against measurement."], "caution": "The crystal's structure or ground state is in some doubt; see the notes after the results.", "structure": {"cell": {"a": 6.379, "b": 10.257, "c": 5.804}, "sites": [["Ca", "4c", 0, 0.2321, 0.25], ["Pd", "4c", 0, 0.9056, 0.25], ["Ga", "4c", 0, 0.6665, 0.25], ["Ga", "8e", 0.2865, 0, 0]], "relaxed_in": "r²SCAN", "starting_structure": "a guess, made by putting other elements into another crystal's structure, and relaxing or resizing it with learned potentials"}, "values": {"unscreened_plasma_energy_of_free_electrons_eV": 4.21, "least_unscreened_plasma_energy_over_polarisations_eV": 3.88, "polarisation_of_plasmon_and_onset": "along c", "lowest_plasmon_eV": 12.9, "interband_onset_eV": null, "reflectance_percent": {"450 nm": 51, "550 nm": 61, "633 nm": 59, "650 nm": 58}, "permittivity_at_633_nm": {"ε1": -3.5, "ε2": 23}, "interband_ε2": {"0.5 eV": 47, "0.75 eV": 48, "1 eV": 43, "1.25 eV": 32, "1.5 eV": 26, "2 eV": 23, "3 eV": 11, "5 eV": 6.3}, "plasmonic_quality_−ε1/ε2_at_633_nm": 0.15, "colour_CIELAB": {"L*": 82, "a*": -2, "b*": 7, "C*": 7}, "sunlight_absorbed_by_an_opaque_piece_percent": 39, "daylight_through_a_10_nm_film_percent": 23, "width_of_hyperbolic_range_eV": 0.0, "absorption_of_a_small_sphere_in_water_um2_per_um3": {"400 to 700 nm": 17, "700 to 1350 nm": 4.8}, "mean_interband_ε2_from_800_to_2500_nm": 40}, "ground_state": {"method": "r²SCAN", "program": "dft", "energy_above_hull_meV_per_atom": 0, "magnetic_order": "none"}, "notes_on_the_results": {"notes": ["The free electrons' plasma energy is 4.21 eV (4.2 along a, 3.9 along b and 4.6 along c). The plasmon is given for light polarised along c, where the crystal conducts best. That polarisation's ε₁ first rises through zero at 0.75 eV, but with an ε₂ of 44 that is too damped to count as a plasmon. The lowest zero that is sharp, or has little loss, is the plasmon at 12.90 eV.", "Up to 8 eV, the mean ε₂ of the transitions between bands has a local peak of 49 at 0.6 eV. For light polarised along c, the ε₂ of the transitions between bands is already over 1 at 0.3 eV, the lowest energy that is looked at, so no onset is given. A clear window, in which it stays under 1 just above the plasmon, is looked for only where the plasmon lies under 5 eV.", "At 633 nm, depending on the polarisation, it reflects 60% along a, 55% along b and 60% along c, a contrast of 5 points.", "The absorption of a small sphere of it in water has no strong, clear peak between 0.5 and 5 eV, but rises to 85 μm² per μm³ by 5 eV. The sphere's plasmon needs ε₁ near −3.5 and a small ε₂.", "From 3.13 eV to 3.50 eV, ε₁ is negative for one polarisation and positive for another, and that is the widest of several such stretches. But to count as hyperbolic it has to be larger in size than ε₂ in both, and no such range is 0.05 eV wide. Within that stretch it comes nearest at 3.28 eV, where ε is −1.8 + 11i along a, 1.0 + 11i along b and −2.7 + 14i along c.", "The remaining notes are on the crystal's structure and ground state.", "Learned potentials relaxed some other structures of this formula and put them higher, and DFT didn't calculate them, so one may still be lower."]}, "run_times": {"this_property": ["r²SCAN single point with independent-particle optics (10 atoms, 300 k-points, 150-point k-mesh for the optics, 145 bands, k·p interpolation between the k-points): 98 s on 4 vCPUs (AMD EPYC)."]}}